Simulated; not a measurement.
{"formula": "Y2O2(CN2)", "space_group": "P-3m1", "property": "vacancy", "of": {"defect": "Y vacancy", "charge": 0}, "method": {"name": "r²SCAN supercell, relaxed in a fixed cell", "program": "our DFT code", "known_error": "In 25 pure metals the vacancy's energy was 0.3 eV from the measured one on average and up to 1.1 eV off, and five vacancies other than O's in compounds with a gap were 0.2 to 1.1 eV too low; no alloy or metallic compound was checked, and of magnetic compounds only two oxides, whose O vacancies were 0.3 and 0.9 eV too high."}, "notes": ["It is in a supercell of 63 atoms that repeats every 10.4 Å.", "In the compound the chemical potential of Y is at most its element's, and wherever it is lower, the vacancy costs less by as much.", "Only the neutral defect was calculated, though in a crystal with a gap a charged one may cost less.", "The remaining notes are on the crystal's structure and ground state.", "The gap in r²SCAN is typically 20 to 30% too narrow, by our tests."], "caution": "Some of these results are doubtful; see the notes after them.", "structure": {"cell": {"a": 3.708, "c": 8.18}, "sites": [["Y", "2d", "1/3", "2/3", 0.3226], ["C", "1a", 0, 0, 0], ["O", "2d", "1/3", "2/3", 0.6033], ["N", "2c", 0, 0, 0.15]], "relaxed_in": "r²SCAN", "starting_structure": "a calculated one from the Materials Project"}, "values": {"formation_energy_with_its_atom_put_in_its_element_eV": 13.61, "the_same_with_no_atom_moved_eV": 14.99, "element_as": "hcp Y (space group P6_3/mmc, ferromagnetic in r²SCAN, unlike the real metal; the moments lower that metal by about 40 meV per Y atom)", "change_of_net_moment_muB": null}, "ground_state": {"method": "r²SCAN", "program": "our DFT code", "energy_above_hull_meV_per_atom": 0, "magnetic_order": "none"}, "repeats": [{"of": "a vacancy", "report": ["Where the record gives no value, any figure that this repeat has for it isn't a value either.", "Vacancy of Y, by VASP in r²SCAN, with the atoms where our DFT code left them: 13.61 eV, against hcp Y (space group P6_3/mmc, ferromagnetic in r²SCAN, unlike the real metal; the moments lower that metal by about 40 meV per Y atom). VASP was run without spin, since the first relaxation ended with no moment, so it doesn't check the moment.", "It ran on the relaxation's k-points, where it gave 14.29 eV, and takes the first calculation's correction for finer ones and for band filling. Its own bands weren't checked for crowding by electrons or holes.", "The repeat keeps the first calculation's atoms and supercell, so it doesn't show whether a lower form was missed, or test the supercell's size. In so small a cell, the energy can still lie 0.5 eV from a lone defect's."]}], "notes_on_the_results": {"notes": ["Relaxing moves the nearest atoms: 4 O by 0.19 Å outwards on average; 3 N by 0.38 Å outwards.", "It has no moment in this cell, where both spins share an odd number of electrons equally, though a lone vacancy would have at least one unpaired. A state with 3.0 μB lies 0.41 eV lower in this cell. It was set aside, since it lies higher once each has its estimated correction for band filling. That estimate is rough for such a vacancy, so its moment is unsure. The crystal's gap in r²SCAN is 4.37 eV, and the vacancy leaves 3.0 holes in the valence band or near it. Electrons or holes crowd the band of so small a cell, and an estimate of that, 0.70 eV, has been taken off the energy. Even so, the vacancy's energy can lie 0.5 eV from a lone one's.", "Many real oxides, nitrides and halides trap a hole on one or two anions beside a cation's vacancy, and a functional without exact exchange tends to spread it. So such a vacancy's empty levels may lie much deeper in the gap, and nothing here shows that it is a shallow acceptor.", "A learned potential (PET-OMat) gave DFT its first guess. It also pushed the atoms around this vacancy to look for other minima, and the lowest that it reached in that way led DFT to a higher form. From the undistorted crystal, DFT reached the same energy. Seven further starting structures for DFT had a new bond between two of the vacancy's anions, or one anion moved into the empty site. Those gave no clearly lower form. Also relaxed: the same site from a starting structure with bonded anions, 0.23 eV higher, but 0.47 eV lower without our estimates for crowded bands (its largest move is O's 1.60 Å and its shortest new contact is N–O at 1.32 Å); the same site from a starting structure with bonded anions, 0.40 eV higher, but 0.25 eV lower without our estimates for crowded bands (its largest move is O's 1.30 Å and its shortest new contact is O–O at 1.35 Å); the same site from a starting structure with an anion in the empty site, 0.46 eV higher, but 0.18 eV lower without our estimates for crowded bands (its largest move is N's 1.54 Å, its shortest new contact is N–O at 1.31 Å and its highest filled level lies about 1.4 eV above the valence band); the same site from a pushed guess, 0.61 eV higher."]}, "run_times": {"this_property": ["The learned potential PET-OMat, relaxations of a supercell with a vacancy (62 atoms, 1 defect position): 95 s on 16 vCPUs (AMD EPYC).", "Our DFT code, r²SCAN relaxation in a fixed cell, 21 runs (9 k-points): from 19 s (62 atoms, 6 steps) to 1.9 min (62 atoms, spin-polarised, 13 steps) on 16 vCPUs, summing to 19 min.", "Our DFT code, r²SCAN single point, 23 runs (62 atoms): from 12 s (9 k-points, spin-polarised) to 58 s (3×3×3 k-mesh, spin-polarised) on 16 vCPUs (AMD EPYC), summing to 9.8 min.", "Our DFT code, r²SCAN single point, 3 runs: from 5 s (7 atoms, 81 k-points) to 34 s (62 atoms, 9 k-points) on 4 vCPUs (AMD EPYC), summing to 44 s.", "Our DFT code, r²SCAN single point, 2 runs (62 atoms, 9 k-points, spin-polarised): 54 s to 3.1 min each on 4 vCPUs (Intel Xeon).", "Together these used 8.3 vCPU-hours.", "Its runs, timed or not, include those on the perfect crystal, but not any shared ones behind its element's energy."]}}